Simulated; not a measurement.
{"title": "The residual resistivity of amorphous Ta30Si45C25", "composition, at.%": {"Ta": 30.0, "Si": 45.0, "C": 25.0}, "series": ["The residual resistivity of amorphous Ta–Si–C with Ta:Si about 2:3", "The residual resistivity of amorphous Ta–Si–C with about 25 at.% C"], "method": "The Kubo–Greenwood formula, summed by our own script on the levels and velocities of plane-wave PAW DFT in VASP 6.6.1, in r²SCAN, PBEsol and LDA, all on structures that PBEsol relaxed at 520 eV on 2×2×2 k-points. Each method has one self-consistent run on each cell, on 8 other inequivalent k-points, at 400 eV, with a Gaussian smearing of 0.1 eV and the PBE PAW datasets C, Si and Ta. The runs have no spin, and no moments were tried. A periodic cell conducts perfectly by itself, so each one's conductivity, as a mean over directions, was summed with an added scattering rate η of 0.1 to 0.5 eV (a Lorentzian's half width), and fitted to 1/(ρ + aη) + cη. The result is the cells' mean ρ, and the extrapolation is our own. The atoms are at rest, so it leaves out phonons, as well as grain boundaries, surfaces, spin–orbit coupling and localisation beyond the cell.", "structures found by": "Three glasses of 140 atoms in a cube were quenched on the learned potential PET-MAD-XS, which has no spin, with every mass set to 40 u. Each random packing was held at 4200 K for 4 ps, cooled to 1260 K at a fixed volume, in 20 ps, and then further at zero pressure. The learned potential PET-MAD relaxed its atoms, and PBEsol then relaxed those and its volume. That is a far faster quench than any real one, and a deposited film may be less dense, differently ordered, partly crystalline or of several phases.", "our tests": "We haven't tested the size of the glass's cell, or the speed of its quench.", "lab check": "This method missed its lab check on glasses. r²SCAN (or PBEsol, for one with moments) was off by a factor of 1.5 on average, where our limit for passing is 1.35, against the measured resistivities of 14 amorphous alloys of transition metals with Si, Al or N. It was too low for 12 of them, and sevenfold too low for the richest in Si. It also put two of Ti with Si in the wrong order, among three pairs that differ only in composition. All were of two elements, only one had N, and none had Cu, Ru, Rh, Ir, B, C, O or two transition metals.", "doubts": ["In our lab check, glasses with 65% of Si or more came out too low, by up to sevenfold.", "Some of these results are doubtful; see the notes after them."], "results": {"r²SCAN": {"the residual resistivity, in µΩ·cm": 208, "the same from each cell alone, µΩ·cm": [200, 203, 219], "the same from η of 0.2 to 0.6 eV, µΩ·cm": 209, "states at the Fermi level, per eV and atom": 0.33}, "PBEsol": {"the residual resistivity, in µΩ·cm": 196, "the same from each cell alone, µΩ·cm": [190, 191, 207], "the same from η of 0.2 to 0.6 eV, µΩ·cm": 196, "states at the Fermi level, per eV and atom": 0.36}, "LDA": {"the residual resistivity, in µΩ·cm": 197, "the same from each cell alone, µΩ·cm": [191, 192, 207], "the same from η of 0.2 to 0.6 eV, µΩ·cm": 197, "states at the Fermi level, per eV and atom": 0.36}}, "the methods' range, as % of their mean": 6, "each element's rough share of the states at the Fermi level within the atoms' spheres, in r²SCAN, %": {"Ta": 73, "Si": 17, "C": 10}, "the relaxed cells, in PBEsol": {"density, g/cm³": 8.49, "shortest and typical distance from an atom of the first element to the nearest of the second, Å": {"C–C": [1.34, 2.76], "C–Ta": [1.99, 2.14], "C–Si": [1.8, 1.91], "Ta–Ta": [2.77, 2.96], "Ta–Si": [2.47, 2.59], "Si–Si": [2.28, 2.42]}}, "the first cell": {"vectors, Å": [[12.417, 0.0, 0.0], [0.0, 12.417, 0.0], [0.0, 0.0, 12.417]], "atoms, Å": [["C", 6.38, 11.15, 8.5], ["C", 9.6, 7.62, 4.42], ["C", 4.39, 11.23, 10.38], ["C", 10.97, 7.36, 4.04], ["C", 6.72, 2.26, 0.62], ["C", 8.83, 3.92, 10.29], ["C", 1.47, 0.2, 3.6], ["C", 5.18, 3.51, 3.93], ["C", 8.46, 9.48, 0.15], ["C", 10.36, 10.27, 4.66], ["C", 12.08, 3.36, 9.65], ["C", 11.62, 4.68, 6.94], ["C", 1.14, 7.78, 11.04], ["C", 5.69, 3.94, 9.12], ["C", 9.82, 0.99, 10.4], ["C", 4.66, 10.93, 5.94], ["C", 7.16, 12.07, 0.98], ["C", 9.28, 2.15, 0.46], ["C", 2.2, 11.36, 8.62], ["C", 12.42, 2.8, 0.14], ["C", 8.19, 1.92, 3.93], ["C", 10.91, 7.84, 11.58], ["C", 1.97, 11.31, 3.55], ["C", 5.48, 9.34, 0.91], ["C", 8.47, 3.78, 7.35], ["C", 4.0, 5.47, 5.99], ["C", 1.08, 0.7, 10.49], ["C", 0.96, 1.35, 7.69], ["C", 10.42, 1.95, 7.58], ["C", 2.56, 8.68, 4.76], ["C", 4.0, 9.11, 7.98], ["C", 6.52, 10.21, 3.47], ["C", 7.39, 5.43, 4.84], ["C", 9.49, 2.33, 3.56], ["C", 2.59, 3.72, 9.09], ["Si", 6.41, 0.67, 8.95], ["Si", 2.18, 9.67, 7.91], ["Si", 1.27, 4.42, 0.47], ["Si", 10.31, 3.89, 4.22], ["Si", 3.8, 2.14, 3.25], ["Si", 1.86, 3.05, 4.99], ["Si", 6.16, 7.7, 5.02], ["Si", 1.75, 10.31, 5.27], ["Si", 0.92, 10.74, 0.67], ["Si", 7.26, 6.56, 11.3], ["Si", 3.56, 9.54, 0.74], ["Si", 8.65, 9.62, 7.18], ["Si", 3.05, 10.13, 10.99], ["Si", 11.79, 9.74, 5.73], ["Si", 11.6, 9.74, 8.38], ["Si", 1.05, 1.52, 2.35], ["Si", 2.19, 0.72, 8.99], ["Si", 3.7, 11.36, 2.53], ["Si", 10.63, 4.82, 0.74], ["Si", 8.85, 8.7, 1.85], ["Si", 7.42, 8.09, 8.75], ["Si", 1.59, 6.55, 2.61], ["Si", 10.6, 11.76, 10.93], ["Si", 6.99, 4.01, 6.07], ["Si", 2.82, 5.14, 10.53], ["Si", 6.46, 5.78, 1.18], ["Si", 8.81, 6.36, 1.36], ["Si", 9.79, 4.96, 6.35], ["Si", 6.24, 11.53, 4.78], ["Si", 10.54, 10.14, 2.82], ["Si", 2.45, 7.11, 12.2], ["Si", 10.69, 12.12, 1.55], ["Si", 9.64, 6.79, 8.57], ["Si", 9.66, 11.93, 5.11], ["Si", 12.26, 9.1, 11.52], ["Si", 11.05, 1.26, 4.23], ["Si", 5.98, 5.62, 3.55], ["Si", 9.33, 8.61, 11.15], ["Si", 5.99, 6.79, 7.25], ["Si", 3.93, 2.56, 11.91], ["Si", 0.0, 4.89, 5.26], ["Si", 5.0, 0.44, 10.99], ["Si", 6.71, 9.31, 11.9], ["Si", 11.91, 8.25, 2.55], ["Si", 2.1, 5.47, 6.21], ["Si", 0.98, 0.74, 5.27], ["Si", 2.62, 0.84, 0.67], ["Si", 3.7, 5.22, 0.99], ["Si", 3.91, 7.35, 2.63], ["Si", 5.33, 1.2, 6.83], ["Si", 1.22, 7.31, 7.53], ["Si", 6.08, 10.83, 1.83], ["Si", 9.49, 10.15, 9.4], ["Si", 5.3, 6.86, 9.75], ["Si", 10.22, 12.34, 7.46], ["Si", 12.2, 4.99, 10.8], ["Si", 6.76, 2.89, 10.24], ["Si", 2.23, 2.79, 7.42], ["Si", 7.43, 11.1, 10.12], ["Si", 1.19, 3.88, 2.82], ["Si", 8.91, 5.91, 3.82], ["Si", 8.77, 11.3, 0.38], ["Si", 11.27, 7.68, 6.97], ["Ta", 10.39, 4.16, 8.69], ["Ta", 8.43, 7.13, 6.25], ["Ta", 5.97, 9.53, 6.93], ["Ta", 8.31, 9.43, 4.56], ["Ta", 4.94, 7.46, 12.31], ["Ta", 9.06, 2.26, 5.89], ["Ta", 11.7, 1.26, 9.22], ["Ta", 4.26, 11.59, 8.02], ["Ta", 4.48, 9.54, 4.31], ["Ta", 4.19, 5.12, 8.28], ["Ta", 4.24, 2.31, 9.16], ["Ta", 0.57, 11.63, 7.19], ["Ta", 4.32, 3.31, 5.92], ["Ta", 5.2, 0.79, 1.19], ["Ta", 6.29, 1.73, 4.48], ["Ta", 5.49, 3.47, 1.8], ["Ta", 12.08, 2.55, 6.5], ["Ta", 11.58, 5.6, 2.95], ["Ta", 1.36, 2.79, 10.81], ["Ta", 7.67, 12.06, 6.85], ["Ta", 3.57, 0.06, 4.91], ["Ta", 10.5, 2.85, 11.31], ["Ta", 1.93, 9.25, 2.64], ["Ta", 12.01, 7.25, 9.63], ["Ta", 3.49, 4.9, 3.8], ["Ta", 0.19, 0.65, 12.39], ["Ta", 0.75, 11.06, 10.21], ["Ta", 8.69, 1.93, 8.81], ["Ta", 0.69, 7.54, 4.91], ["Ta", 2.82, 7.77, 9.56], ["Ta", 7.46, 5.12, 8.86], ["Ta", 9.73, 5.99, 11.08], ["Ta", 6.41, 8.12, 2.52], ["Ta", 0.01, 6.8, 0.36], ["Ta", 0.86, 4.83, 8.44], ["Ta", 10.99, 2.43, 1.8], ["Ta", 7.95, 3.9, 12.37], ["Ta", 8.13, 1.34, 1.93], ["Ta", 5.33, 4.73, 11.24], ["Ta", 7.81, 0.93, 11.57], ["Ta", 5.35, 9.49, 9.71], ["Ta", 3.63, 7.6, 6.34]]}, "notes_on_the_results": {"doubts": ["Up to 12 of a cell's light atoms ended within 1.6 Å of another, and so are bonded to each other.", "A relaxation stopped early, with forces of up to 0.15 eV/Å and pressures of up to 0.1 GPa."]}, "run_times": ["melting and quenching, on the learned potential PET-MAD-XS, 3 runs (140 atoms): 1,143 to 1,168 s each on 4 vCPUs (AMD EPYC).", "relaxations with the learned potential PET-MAD, and not DFT, 3 runs (140 atoms): 26 to 30 s each on 4 vCPUs (AMD EPYC).", "PBEsol relaxation, in VASP, 9 runs (140 atoms): 396 to 1,889 s each on 32 vCPUs (AMD EPYC, Intel Xeon).", "r²SCAN single point with optical matrix elements, in VASP, 3 runs (140 atoms): 503 to 800 s each on 32 vCPUs (AMD EPYC, Intel Xeon).", "PBEsol single point with optical matrix elements, in VASP, 3 runs (140 atoms): 287 to 458 s each on 32 vCPUs (AMD EPYC).", "LDA single point with optical matrix elements, in VASP, 3 runs (140 atoms): 325 to 542 s each on 32 vCPUs (AMD EPYC)."]}